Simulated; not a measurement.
{"material": "amorphous Ge₄₂Te₅₈", "family": "infrared chalcogenide glasses", "design": {"base": "Ge", "second": "Te", "second_percent": 58, "third": null, "third_percent": 0, "fourth": null, "fourth_percent": 0}, "nominal_atomic_percent": {"Ge": 42.0, "Te": 58.0}, "method": "One cell of this glass, which learned potentials quenched from the melt and DFT then relaxed. One cell's values scatter about the glass's. The melts were cooled under a load, which was chosen to bring six trial glasses near their measured densities. So fast a quench leaves more disorder than a real glass has, and the composition may really crystallise or unmix. VASP then calculated the cells in r²SCAN+rVV10 at one k-point, without spin. A cell counts as relaxed if no force is over 0.15 eV/Å. A learned potential proposes how the ions follow a strain or a field, and directions in which it slides are pinned. That can leave one cell's modulus a fifth too high. The moduli are Voigt's averages, an upper bound. Neighbours are counted within 0.4 Å of the sum of their covalent radii but not across four-membered rings, and their means are over the atoms. The mean bond length averages each kind of bond's median. The formation energy is from the elements' crystals and molecules, whose runs had their own cutoff and k-meshes, with no correction. The electrons' responses are plain r²SCAN's. The spectrum is of independent electrons on a finer mesh, with the empty bands raised by HSE06's shift. Tauc's line is fitted where α is 100,000 to 400,000 per cm. The index is at 1550 nm, from that spectrum alone. The index leaves out the defects' absorption, below the Tauc gap or under 0.25 eV in r²SCAN. A nearly gapless cell's index can be a fifth from the others'.", "check_against_measurements": {"summary": "Against measurements on chalcogenide films and glasses, this method's mean error, and its root-mean-square error in a change, were: density 3% low and 4% (32 cases, and 1 with no value); Young's modulus 14% low and 20% (32 cases); index 7% high and 11% (18 cases); dielectric constant κ 4% high and 24% (8 cases, and 2 with no value); Tauc gap 22% low and 29% (27 cases). Over amorphous materials of all sorts, they were 1% high and 2% for 50 bond lengths, and 1% high and 13% for 53 coordination numbers. Between like materials the Tauc gap did no better than predicting no change. There were too few cases to judge dielectric constant κ. No formation energy or thermal conductivity was compared.", "properties": {"density": {"bar": "met", "least_change_taken_as_resolved": "10%"}, "Young's modulus": {"bar": "missed, with an error in a change of 20%, against a bar of 13% and 44% for predicting no change", "least_change_taken_as_resolved": "22%"}, "refractive index": {"bar": "missed, with an error in a change of 11%, against a bar of 3.5% and 22% for predicting no change", "least_change_taken_as_resolved": "13%"}, "mean bond length": {"bar": "missed, with an error in a change of 2.7% among films, against a bar of 2% and 22% for predicting no change", "least_change_taken_as_resolved": "4%"}, "mean coordination number": {"bar": "missed, with an error in a change of 13% (15% among films), against a bar of 10% and 69% for predicting no change", "least_change_taken_as_resolved": "17%"}}, "failed": {"Tauc gap, between like materials": "an error in a change of 29%, against a bar of 9% and 24% for predicting no change"}}, "atoms_in_the_cell": {"Ge": 42, "Te": 58}, "density_g_per_cm3": 5.554, "youngs_modulus_gpa": 28.342, "mean_coordination": 2.76, "mean_bond_length_angstrom": 2.692, "formation_energy_ev_per_atom": 0.063, "bulk_modulus_gpa": 20.717, "shear_modulus_gpa": 11.141, "failures": [], "structure_from_the_learned_potential": {"cubic_cell_side_angstrom": 14.576, "positions_angstrom": {"Ge": [[6.423, 0.943, 5.383], [9.735, 7.666, 11.399], [13.393, 12.296, 2.148], [12.181, 9.895, 8.683], [1.464, 11.4, 8.468], [10.227, 4.152, 4.224], [4.673, 6.568, 7.531], [3.47, 3.042, 2.805], [8.428, 11.902, 3.544], [8.45, 11.599, 10.585], [10.482, 1.897, 11.955], [1.635, 10.187, 3.171], [11.861, 2.887, 7.804], [1.005, 9.46, 13.953], [12.103, 13.044, 12.785], [9.306, 3.97, 0.459], [10.706, 0.565, 1.286], [4.627, 5.09, 4.369], [13.881, 3.93, 6.763], [0.523, 7.615, 7.738], [7.576, 11.548, 5.793], [4.816, 9.838, 11.593], [6.143, 3.321, 8.604], [1.255, 11.478, 12.595], [11.364, 13.562, 5.32], [8.017, 5.707, 2.147], [2.934, 2.106, 9.938], [12.071, 12.487, 8.888], [2.941, 1.362, 13.634], [13.438, 4.432, 10.602], [6.251, 1.024, 1.433], [5.476, 9.251, 3.87], [2.678, 13.474, 1.56], [11.053, 10.311, 1.009], [7.257, 13.585, 8.804], [6.542, 5.85, 11.069], [13.333, 9.133, 0.624], [13.873, 4.862, 3.131], [11.587, 6.69, 7.912], [4.47, 9.041, 7.663], [0.275, 5.913, 14.076], [8.061, 8.603, 13.015]], "Te": [[8.346, 1.453, 8.147], [1.519, 5.431, 1.754], [8.585, 14.456, 3.398], [8.527, 1.501, 14.251], [10.785, 10.656, 3.611], [7.7, 3.389, 3.557], [14.206, 11.529, 10.51], [12.432, 6.82, 14.424], [1.577, 1.488, 1.296], [10.108, 12.546, 0.016], [0.413, 13.158, 14.394], [3.589, 3.863, 13.298], [5.601, 13.123, 6.589], [14.331, 10.071, 6.736], [13.166, 7.587, 9.835], [7.575, 3.458, 11.607], [10.357, 1.501, 6.123], [4.883, 14.263, 14.057], [2.667, 6.036, 5.955], [10.309, 8.798, 7.166], [1.483, 0.596, 11.624], [4.407, 0.56, 3.568], [6.342, 11.084, 2.197], [2.736, 0.526, 7.79], [11.515, 3.344, 1.873], [5.624, 1.306, 10.409], [10.39, 13.753, 10.714], [9.853, 6.74, 3.746], [0.385, 2.88, 4.659], [0.928, 12.637, 3.778], [2.391, 8.959, 9.363], [13.437, 13.839, 7.142], [5.319, 7.013, 2.548], [3.317, 9.987, 5.227], [6.04, 10.449, 9.252], [12.711, 1.841, 10.029], [10.12, 4.665, 12.565], [9.401, 12.199, 7.523], [12.798, 0.123, 3.126], [6.592, 5.383, 6.201], [9.295, 8.354, 0.703], [7.158, 8.983, 5.822], [5.382, 3.601, 0.874], [10.634, 10.144, 11.17], [0.29, 3.696, 12.744], [6.051, 6.944, 13.373], [10.086, 4.683, 8.521], [3.45, 12.184, 11.442], [13.025, 6.186, 5.781], [0.906, 4.338, 8.786], [14.023, 8.744, 3.108], [12.434, 1.056, 13.622], [7.968, 7.26, 9.421], [6.965, 11.006, 12.956], [4.384, 2.489, 6.703], [1.672, 7.439, 12.517], [4.264, 5.313, 9.857], [3.004, 10.019, 0.95]]}}, "structure_relaxed_by_dft": {"cubic_cell_side_angstrom": 14.619, "positions_angstrom": {"Ge": [[6.482, 0.975, 5.288], [9.745, 7.77, 11.493], [13.316, 12.24, 2.258], [12.341, 9.961, 8.49], [1.449, 11.255, 8.704], [10.401, 4.177, 4.395], [4.718, 6.592, 7.393], [3.116, 2.953, 2.613], [8.655, 12.039, 3.744], [8.204, 11.788, 11.009], [10.204, 1.882, 12.647], [1.697, 10.192, 3.264], [11.941, 2.724, 7.691], [1.308, 9.438, 14.044], [12.187, 13.285, 12.781], [9.949, 4.683, 0.385], [10.809, 0.58, 1.392], [4.608, 5.133, 4.199], [13.902, 3.92, 6.689], [0.47, 7.504, 7.678], [7.811, 11.7, 6.018], [4.786, 9.801, 11.527], [5.986, 3.259, 8.444], [1.37, 11.474, 12.673], [11.51, 13.156, 5.985], [8.152, 5.93, 2.098], [2.563, 2.259, 9.929], [12.269, 12.369, 9.664], [2.748, 1.194, 13.52], [13.351, 4.361, 10.494], [5.972, 0.804, 1.461], [5.583, 9.434, 3.985], [2.575, 13.56, 1.666], [11.119, 10.342, 0.991], [7.396, 14.193, 8.807], [6.514, 5.726, 11.037], [13.571, 9.256, 0.538], [14.024, 4.802, 3.209], [11.619, 6.609, 7.884], [4.574, 9.09, 7.664], [0.351, 5.903, 13.972], [8.009, 8.526, 13.139]], "Te": [[8.193, 1.769, 7.449], [1.548, 5.332, 1.638], [8.707, 14.59, 3.47], [8.65, 2.253, 0.151], [10.971, 10.727, 3.641], [7.898, 3.511, 3.387], [14.291, 10.803, 10.784], [12.627, 6.98, 14.204], [1.325, 1.385, 1.128], [10.255, 12.696, 0.065], [14.588, 12.963, 14.314], [3.502, 3.707, 13.231], [5.762, 13.243, 6.545], [14.374, 10.091, 6.725], [13.188, 7.668, 9.782], [7.296, 3.173, 11.329], [10.877, 1.185, 5.801], [4.743, 14.198, 14.002], [2.721, 6.36, 5.711], [10.36, 8.78, 7.222], [1.243, 0.476, 11.49], [4.115, 0.385, 3.461], [6.512, 11.324, 2.398], [2.749, 0.526, 7.908], [11.85, 3.444, 2.053], [5.301, 1.358, 10.318], [9.494, 14.456, 11.083], [9.959, 6.742, 3.863], [0.53, 2.793, 4.66], [0.877, 12.632, 3.837], [2.453, 8.755, 9.27], [13.669, 13.473, 7.509], [5.421, 7.179, 2.582], [3.417, 10.27, 5.384], [6.011, 10.739, 9.261], [12.838, 1.732, 9.918], [10.391, 4.521, 12.243], [9.563, 12.366, 7.872], [12.909, 0.113, 3.043], [6.57, 5.285, 6.078], [9.208, 8.46, 0.824], [7.325, 9.089, 5.878], [5.208, 3.4, 0.846], [10.455, 10.376, 11.46], [0.213, 3.679, 12.659], [6.189, 6.654, 13.46], [10.112, 4.539, 8.346], [3.448, 12.136, 11.254], [13.037, 6.209, 5.687], [0.896, 4.548, 8.663], [14.176, 8.688, 3.05], [12.47, 1.178, 13.796], [7.984, 7.252, 9.497], [6.792, 10.909, 13.169], [4.176, 2.478, 6.539], [2.04, 7.37, 12.665], [4.218, 5.37, 9.754], [3.195, 10.141, 1.104]]}}, "run_times": ["melt and quench on a learned NEP in LAMMPS, and an anneal on PET-MAD-S 1.6, 6 runs (100 atoms): 656 to 902 s each on 4 vCPUs (Intel Xeon).", "r²SCAN+rVV10 relaxation in VASP, 6 runs (100 atoms): 395 to 958 s each on 16 vCPUs (AMD EPYC, Intel Xeon).", "r²SCAN response to a field in VASP (100 atoms): 2,610 s on 16 vCPUs (AMD EPYC).", "r²SCAN+rVV10 force constants in VASP (100 atoms): 658 s on 16 vCPUs (Intel Xeon).", "r²SCAN+rVV10 elastic constants in VASP, 6 runs (100 atoms): 773 to 1,177 s each on 16 vCPUs (AMD EPYC, Intel Xeon).", "HSE06 levels in VASP, 4 runs (100 atoms): 123 to 243 s each on 16 vCPUs (AMD EPYC, Intel Xeon).", "r²SCAN optical spectrum in VASP, 4 runs (100 atoms): 327 to 457 s each on 16 vCPUs (AMD EPYC, Intel Xeon).", "r²SCAN response to a field in VASP, with no result, 3 runs: 69 to 143 s each on 16 vCPUs (AMD EPYC, Intel Xeon)."]}